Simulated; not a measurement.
{"formula": "ScAu4Zn6", "space_group": "P-6m2", "property": "plasma frequency and Fermi velocity", "method": {"name": "r²SCAN", "program": "The DFT code and BoltzTraP2 26.3.1", "known_error": "In our tests on 28 metals, its plasma frequencies missed the measured ones by 13% in the median and were mostly too high, most of all in the magnets Fe and FeSn, at 1.7 and 2.6 times the measured."}, "notes": ["BoltzTraP2 interpolated the bands from 1586 irreducible k-points. The sums over the Fermi surface are at 300 K, without spin–orbit coupling. The plasma frequency is Drude's, unscreened. All electrons are taken to have one mean free path λ, which isn't calculated. Correlations that make electrons heavier are left out."], "structure": {"cell": {"a": 7.718, "c": 3.664}, "sites": [["Sc", "1a", 0, 0, 0], ["Au", "1c", "1/3", "2/3", 0], ["Au", "3k", 0.8156, 0.1844, 0.5], ["Zn", "3j", 0.5315, 0.4685, 0], ["Zn", "3k", 0.1942, 0.8058, 0.5]], "relaxed_in": "r²SCAN", "starting_structure": "a calculated one from the Alexandria database"}, "values": {"plasma_frequency_eV": 5.6, "rms_fermi_velocity_1e5_m_per_s": 7.61, "resistivity_times_mean_free_path_1e-16_ohm_m2": 12.8, "lowest_plasma_frequency_eV": 5.29, "highest_plasma_frequency_eV": 6.17, "resistivity_times_mean_free_path_along_best_axis_1e-16_ohm_m2": 10.7, "resistivity_times_mean_free_path_along_worst_axis_1e-16_ohm_m2": 14.2}, "ground_state": {"method": "r²SCAN", "program": "dft", "energy_above_hull_meV_per_atom": 71, "magnetic_order": "none"}, "notes_on_the_results": {"notes": ["The plasma frequency is 5.29 eV in the ab plane and 6.17 along c, with a root mean square of 5.60. On their own k-mesh, these sums have 0.36 states per eV and atom at the Fermi level.", "The resistivity times λ is 14.2 × 10⁻¹⁶ Ω m² in the ab plane and 10.7 along c, with a harmonic mean of 12.8."]}, "run_times": {"this_property": ["r²SCAN single point with band energies (11 atoms, 275 k-points, bands at 49 k-points): 48 s on 4 vCPUs (Intel Xeon).", "r²SCAN single point with band energies, 9 runs (11 atoms, 275 k-points): from 17 s to 95 s (both of those: bands at 320 k-points) on 16 vCPUs, summing to 5.2 min.", "BoltzTraP2, band interpolation and Boltzmann transport, 5 runs (11 atoms, 6 bands): from 16 s (49 irreducible k-points) to 48 s (1,586 irreducible k-points) on 4 vCPUs (AMD EPYC), summing to 2.0 min.", "Together these used 95 vCPU-minutes."]}}